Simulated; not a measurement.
{"formula": "LiCaVO4", "space_group": "Cmcm", "property": "band gap", "method": {"name": "HSE06, without phonons or spin–orbit coupling, but for the values that name the coupling", "program": "dft"}, "notes": ["HSE06's band edges were sought on its k-mesh, at points where the ground state's bands lie at or near their edges, and where its own levels pointed to a narrower gap. So a place that symmetry doesn't fix is usually taken from those bands, and is only rough.", "Coordinates of k are in the reciprocal axes of the conventional cell."], "structure": {"cell": {"a": 5.996, "b": 9.018, "c": 6.597}, "sites": [["Li", "4c", 0, 0.3443, 0.25], ["Ca", "4a", 0, 0, 0], ["V", "4c", 0, 0.638, 0.25], ["O", "8f", 0, 0.2584, 0.536], ["O", "8g", 0.2268, 0.5182, 0.25]], "relaxed_in": "r²SCAN", "starting_structure": "a calculated one, made by putting other elements into a structure from the Materials Project or the Crystallography Open Database and relaxing it with the learned potential PET-OMat"}, "values": {"band_gap_eV": 5.24, "gap_type": "indirect", "valence_top_at": "zone-boundary point k = (0, 0, 0.5)", "conduction_bottom_at": "Γ", "least_direct_gap_eV": 5.31, "least_direct_gap_at": "near k = (0, 0, 0.25)", "band_gap_with_spin_orbit_eV": 5.24}, "ground_state": {"method": "r²SCAN", "program": "dft", "energy_above_hull_meV_per_atom": 19, "band_gap_eV": 3.98, "magnetic_order": "none"}, "notes_on_the_results": {"notes": ["Spin–orbit coupling doesn't change the gap in r²SCAN on this structure, and so is taken not to change HSE06's.", "The remaining notes are on the crystal's structure and ground state.", "The crystal lies 19 meV per atom above another structure of this formula, one from our own calculations in space group P2_1/c."], "on_the_method": {"known_error": "In our tests on 35 oxides of early transition metals to which it gave over 4 eV, HSE06's gap was always wider than the measured one, mostly an edge of absorption, by 1.0 eV on average."}}, "run_times": {"this_property": ["HSE06 single point with band energies (14 atoms, 36 k-points, bands at 4 k-points): 8 s on 16 vCPUs (AMD EPYC).", "r²SCAN+SOC single point with band energies (14 atoms, 48 k-points, with a search for the band edges over many further k-points): 6 s on 16 vCPUs (AMD EPYC).", "Together these used 3.7 vCPU-minutes.", "Of these, the runs added for a study of the band edges with spin–orbit coupling (methods run: r²SCAN+SOC) used 96 vCPU-seconds.", "A calculation may also rest on runs that weren't added for it."]}}